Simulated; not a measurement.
{"formula": "CsNa4Br5", "space_group": "C2/m", "property": "relaxed structure and formation energy", "method": {"name": "r²SCAN+rVV10", "program": "dft"}, "notes": ["A learned potential took the relaxation's first steps, and DFT finished it. No distortion of lower symmetry was looked for, except any that an order of spins or orbitals brings, so the crystal may be unstable against one.", "The hull is built from a list of measured and predicted phases of these elements, in the same method. Most of those were relaxed by a learned potential and then loosely by DFT, which in a few left the potential's cell as it was.", "A label such as Na1 counts that element's sites, in the structure's order.", "The formation energy is relative to bcc Cs, bcc Na and solid Br₂.", "Our list of phases has no other structure of this formula, so none was compared.", "The gap of a halide in r²SCAN+rVV10 is typically 25 to 35% too narrow, by our tests."], "values": {"formation_energy_eV_per_atom": -1.798, "energy_above_hull_meV_per_atom": 54, "cohesive_energy_eV_per_atom": 3.07, "band_gap_eV": 4.6, "gap_is_direct": true, "least_direct_gap_eV": 4.6, "density_g_per_cm3": 3.43, "volume_Å3_per_atom": 30.27, "magnetic_order": "none", "dimensions_of_bonding": 3, "is_polar": false, "nearest_neighbours_Å": {"Na–Br": 2.86, "Cs–Br": 3.49}, "neighbours": {"Cs": "6 Br (4 at 3.49 and 2 at 3.51 Å) [CsBr₆ octahedron, angles 75 to 105°]", "Na1": "5 Br (2 at 2.86, 1 at 2.87 and 2 at 3.00 Å) [NaBr₅ square pyramid]", "Na2": "6 Br (2 at 2.99, 1 at 3.00 and 3 at 3.01 Å) [NaBr₆ octahedron, angles 86 to 96°]", "Br1": "6 Na (2 at 2.87 and 4 at 2.99 Å)", "Br2": "5 Na (3 at 3.00 and 2 at 3.01 Å) and 1 Cs at 3.51 Å", "Br3": "3 Na (2 at 2.86 and 1 at 3.01 Å) and 2 Cs at 3.49 Å"}, "lowest_mixture_of_other_formulas": [{"formula": "NaBr", "space_group": "Fm-3m", "share_of_atoms": 0.8, "formation_energy_eV_per_atom": -1.8, "structure_is_from": "the Materials Project"}, {"formula": "CsBr", "space_group": "Pm-3m", "share_of_atoms": 0.2, "formation_energy_eV_per_atom": -2.06, "structure_is_from": "the Materials Project"}], "energy_above_that_mixture_meV_per_atom": 54}, "structure": {"cell": {"a": 14.057, "b": 4.269, "c": 11.438, "beta": 118.1}, "sites": [["Cs", "2a", 0, 0, 0], ["Na", "4i", 0.1878, 0, 0.7551], ["Na", "4i", 0.4039, 0, 0.5951], ["Br", "2c", 0, 0, 0.5], ["Br", "4i", 0.2074, 0, 0.3288], ["Br", "4i", 0.3903, 0, 0.1462]], "relaxed_in": "r²SCAN+rVV10", "before_relaxation": {"source": "a calculated one from the Alexandria database", "space_group": "C2/m", "cell": {"a": 14.378, "b": 4.366, "c": 11.726, "beta": 116.36}, "sites": [["Cs", "2a", 0, 0, 0], ["Na", "4i", 0.1789, 0, 0.7453], ["Na", "4i", 0.3995, 0, 0.593], ["Br", "2c", 0, 0, 0.5], ["Br", "4i", 0.2089, 0, 0.3264], ["Br", "4i", 0.4007, 0, 0.1572]]}}, "notes_on_the_results": {"notes": ["Through its 5 Br, Na1 shares edges with 7 Na, and corners with 3 Na (Na–Br–Na 178 to 180°). Through its 6 Br, Na2 shares edges with 10 Na, and corners with 4 Na (Na–Br–Na 178 to 180°). That count leaves out Cs.", "No moments survive from a start with parallel spins.", "The band gap is direct, at Γ."], "on_the_method": {"known_error": "On compounds with a large volume per atom in our tests, it missed measured formation enthalpies by 0.06 eV per atom and volumes by 1.7% on average. Its competing phases and elements may have used any of our builds. Put on one zero, their energies agreed within 0.13 meV per atom in nine of ten, but about one magnetic run in fifty ended in another state."}}, "run_times": {"relaxation_and_ground_state": ["The learned potential PET-MAD, first guess at the structure, which DFT may not use (10 atoms): 9 s on 4 vCPUs (Intel Xeon).", "r²SCAN+rVV10 single point (10 atoms, 36 k-points, spin-polarised): 15 s on 4 vCPUs (Intel Xeon).", "r²SCAN+rVV10 single point (10 atoms, 135 k-points): 6 s on 16 vCPUs (Intel Xeon).", "r²SCAN+rVV10 relaxation (10 atoms, 36 k-points, 5 steps): 9 s on 16 vCPUs (Intel Xeon).", "r²SCAN+rVV10 single point with band energies (10 atoms, 36 k-points, bands at 83 k-points): 6 s on 16 vCPUs (Intel Xeon).", "r²SCAN+rVV10 single point with band energies (10 atoms, 36 k-points, bands at 5 k-points): 9 s on 4 vCPUs (Intel Xeon).", "Together these used 7.8 vCPU-minutes."]}}